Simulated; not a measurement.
{"formula": "DyAgSb2", "space_group": "P4/nmm", "property": "relaxed structure and formation energy", "method": {"name": "r²SCAN", "program": "our DFT code", "known_error": "On compounds of trivalent lanthanides with 4f in the core in our tests, it missed measured volumes by 1.5% and five formation enthalpies by 0.1 eV per atom on average. Its competing phases and elements may have used one too. Put on one zero, their energies agreed within 0.13 meV per atom in nine of ten, but about one magnetic run in fifty ended in another state."}, "notes": ["A learned potential took the relaxation's first steps, and DFT finished it. No distortion of lower symmetry was looked for, except any that an order of spins or orbitals brings, so the crystal may be unstable against one.", "The values with spin–orbit coupling rest on a further run, with no atom moved. All the others leave it out. The coupling's change in the states at the Fermi level is from a coarse mesh of k-points, which in our tests left it up to 0.06 per eV per atom off.", "The hull is built from a list of measured and predicted phases of these elements, in the same method. Most of those were relaxed by a learned potential and then loosely by DFT, which in a few left the potential's cell as it was.", "The states at the Fermi level are averaged over about 0.1 eV.", "A label such as Sb1 counts that element's sites, in the structure's order.", "Our list of phases has no other structure of this formula, so none was compared.", "Dy is calculated as trivalent, with its 4f electrons held in the core, so their moment and levels are left out. Its PAW file is pslibrary's, regenerated with an added f projector that was set by agreement with VASP.", "Holding 4f in the core leaves false steps in formation energy from one lanthanide to the next. The energy above the hull mostly cancels these steps. A frozen 4f shell overstates the lanthanides' contraction. In our r²SCAN tests against measured cells, insulators' volumes were typically 2% too large with Pr or Nd and 1 to 2% too small with Dy to Tm, against 0.5% too large with Y, La or Lu.", "Its values with spin–orbit coupling are our DFT code's without it, plus the changes that VASP finds in r²SCAN, since our DFT code can't add it with our PAW files that hold 4f electrons in the core."], "values": {"formation_energy_eV_per_atom": -0.705, "energy_above_hull_meV_per_atom": 0, "band_gap_eV": 0.0, "states_at_fermi_level_per_eV_per_atom": 0.28, "unenhanced_sommerfeld_coefficient_mJ_per_K2_per_mol_of_atoms": 0.67, "density_g_per_cm3": 8.74, "volume_Å3_per_atom": 24.4, "magnetic_order_without_4f_moments": "none", "formation_energy_with_spin_orbit_eV_per_atom": -0.704, "band_gap_with_spin_orbit_eV": 0.0, "states_at_fermi_level_with_spin_orbit_per_eV_per_atom": 0.28, "dimensions_of_bonding": 3, "is_polar": false, "nearest_neighbours_Å": {"Ag–Sb": 2.88, "Sb–Sb": 3.03, "Dy–Sb": 3.16}, "neighbours": {"Dy": "8 Sb (4 at 3.16 and 4 at 3.27 Å) and 4 Ag at 3.56 Å [distorted cuboctahedron]", "Ag": "4 Sb at 2.88 Å, 4 Ag at 3.03 Å and 4 Dy at 3.56 Å", "Sb1": "4 Sb at 3.03 Å and 4 Dy at 3.27 Å", "Sb2": "4 Ag at 2.88 Å and 4 Dy at 3.16 Å"}, "lowest_mixture_of_other_formulas": [{"formula": "DySb", "space_group": "Fm-3m", "share_of_atoms": 0.5, "formation_energy_eV_per_atom": -1.387, "structure_is_from": "the Materials Project"}, {"formula": "Ag", "share_of_atoms": 0.25}, {"formula": "Sb", "share_of_atoms": 0.25}], "energy_above_that_mixture_meV_per_atom": -12}, "measured": ["Measured at an unlisted temperature: a = 4.266 Å and c = 10.454 Å (Zeng et al., Journal of Alloys and Compounds, 2002; COD 1509300). The relaxed volume is 2.6% larger. In the measured cell, the relaxed fractional coordinates put every atom within 0.04 Å of its measured place.", "The measured magnetic order is antiferromagnetic, by magnetic susceptibility, on a single crystal, at low temperature (Myers, thesis, 1999). The calculation holds the 4f electrons of Dy in the core, and so leaves out their moments.", "The measured Néel temperature is 9.4 K, by magnetic susceptibility, on a single crystal (Myers, thesis, 1999). The calculation holds the 4f electrons of Dy in the core, and so leaves out their moments.", "The measured direction of the moments is along [110], at 2 K, from the angular dependence of magnetisation, on a single crystal (Myers, thesis, 1999). The calculation holds the 4f electrons of Dy in the core, and so leaves out their moments.", "The measured Weiss temperature is −10.1 K, from the magnetic susceptibility, on a single crystal (Myers, thesis, 1999). The calculation holds the 4f electrons of Dy in the core, and so leaves out their moments.", "A real order can be non-collinear, or repeat over a longer distance than any of the few arrangements that are calculated.", "Measured: volume 23.78 Å³/atom (diffraction)."], "structure": {"origin_choice": 2, "cell": {"a": 4.283, "c": 10.641}, "sites": [["Dy", "2c", 0.25, 0.25, 0.2675], ["Ag", "2a", 0.75, 0.25, 0], ["Sb", "2b", 0.75, 0.25, 0.5], ["Sb", "2c", 0.25, 0.25, 0.8185]], "relaxed_in": "r²SCAN", "before_relaxation": {"source": "a measured one from the Crystallography Open Database", "space_group": "P4/nmm", "origin_choice": 2, "cell": {"a": 4.266, "c": 10.454}, "sites": [["Dy", "2c", 0.25, 0.25, 0.2651], ["Ag", "2a", 0.75, 0.25, 0], ["Sb", "2b", 0.75, 0.25, 0.5], ["Sb", "2c", 0.25, 0.25, 0.8148]]}}, "notes_on_the_results": {"notes": ["The formation energy is relative to hcp Dy (taken without spin, though weak 5d moments would lower it by about 20 meV per atom), fcc Ag and rhombohedral Sb.", "The relaxed crystal is itself among the listed phases, one from the Materials Project, and the Materials Project or the COD lists a sample in its space group.", "No lower state came from starting with parallel spins.", "Its electrons could fill whole bands, but these overlap the next by at least 0.92 eV."]}, "run_times": {"relaxation_and_ground_state": ["Our DFT code, r²SCAN single point, 5 runs (8 atoms): from 9 s (192 k-points, light settings) to 15 s (432 k-points) on 4 vCPUs (AMD EPYC), summing to 59 s.", "Our DFT code, r²SCAN relaxation (8 atoms, 196 k-points, 6 steps): 20 s on 4 vCPUs (AMD EPYC).", "Our DFT code, r²SCAN single point with band energies, 3 runs (8 atoms, 256 k-points): from 10 s (bands at 20 k-points) to 28 s (bands at 115 k-points) on 4 vCPUs (AMD EPYC), summing to 51 s.", "Our DFT code, r²SCAN single point with band energies (8 atoms, 256 k-points, bands at 356 k-points): 11 s on 16 vCPUs (AMD EPYC)."]}}